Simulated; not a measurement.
{"material": "P6₃/m Ti₃Se₄(10-10) on Pm-3m ScAl₃(110)", "family": "joints between two conductors", "design": {"substrate": "ScAl3", "film": "Ti3Se4", "fit": 1}, "method": "One abrupt interface between two stoichiometric slabs in vacuum, at 0 K, with the film strained to the substrate. Indices are on the axes of each space group's standard setting. Each crystal was relaxed beforehand in r²SCAN+rVV10 in VASP. The learned potential PET-MAD ranked its faces and endings, and with D3 chose the arrangement, and but for magnetic metals and some other magnets set the film's thinning and inner displacements and each slab's far face, which DFT holds as they are. r²SCAN+rVV10 in our DFT code (PAW, 480 eV, dipole correction) relaxed up to 6 Å on each side of the interface, and the same atoms of each slab alone, for up to three pairs of endings. The values are those of the pair with the highest work of separation less the cost of its two cuts, which is the potential's less what the bare slabs gain in DFT.", "check_against_measurements": {"summary": "The works were compared with published values for 30 pairs. The 6 pairs of solid elements, whose values rest on estimated surface energies, were 0.27 J/m² off (root mean square), but the 24 of a metal on a carbide, nitride or boride, mostly measured as liquid drops and then raised by 28% (the median by which the solid metals' calculated surface energies exceed their liquids' measured surface tensions), were 1.3 J/m² too high on average, and their differences hardly beat predicting none (1.15 against 1.26 J/m²). The work functions of 41 faces, nearly all of elements, were 0.31 eV off, and 0.11 eV too low on average. Works between other compounds, and the distance, are unchecked. About a fifth of the library was added after this comparison: most of its magnets, ordered alloys and semimetals, every crystal of over 24 atoms, and those with Pr, Nd or a noble gas.", "properties": {"work of separation": {"bar": "missed, with an error in a change of 1.18 J/m², against a bar of 0.45 and 1.44 for predicting no change", "least_change_taken_as_resolved": "1.45 J/m²"}, "contact potential": {"bar": "missed, with an error in a change of 0.41 eV, against a bar of 0.30 and 0.82 for predicting no change", "least_change_taken_as_resolved": "0.45 eV"}}}, "warnings": ["Nothing tests how far the two crystals would react in time, or whether this interface could be grown. Other faces, endings or oxygen contents can give very different values."], "caution": "Some of these results are doubtful; see the notes after them.", "substrate": {"formula": "ScAl3", "space_group": "Pm-3m", "lattice_lengths_A": [4.079, 4.079, 4.079], "face": "(110)", "cells_in_the_ending": 1, "outer_planes_before_relaxing": "ScAl, Al₂ at 1.4 Å, ScAl at 2.9 Å", "on_the_relaxed_bare_face": "each element's outermost atom lies at a depth of 0.0 Å for Sc and 0.0 Å for Al", "bare_work_function_eV": 3.56}, "film": {"formula": "Ti3Se4", "space_group": "P6_3/m", "lattice_lengths_A": [9.857, 9.857, 3.568], "face": "(10-10)", "cells_in_the_ending": 1, "outer_planes_before_relaxing": "Ti, Se at 0.7 Å, Se at 1.5 Å, Ti at 2.2 Å", "on_the_relaxed_bare_face": "each element's outermost atom lies at a depth of 0.0 Å for Ti and 0.3 Å for Se", "note": "The lattice lengths are the unstrained crystal's, and the bare levels the strained film's.", "bare_work_function_eV": 3.66}, "fit": "2 cells of Ti₃Se₄(10-10) on 3 of ScAl₃(110), with [0001] along [1-11], in 70.6 Å² and 104 atoms; the film is strained by +1.4% and −1.0% in the plane and −0.2% along its normal", "values": {"work_of_separation_J_per_m2": 1.66, "shortest_distance_across_A": 2.54, "contact_potential_eV": 0.09}, "standard_errors": {"work_of_separation_J_per_m2": 0.1, "contact_potential_eV": 0.26, "shortest_distance_across_A": 0.05}, "definitions": {"work_of_separation_J_per_m2": "The energy to part the interface into two relaxed slabs, with the film still strained.", "shortest_distance_across_A": "The shortest distance between an atom of the substrate and one of the film.", "contact_potential_eV": "The film's work function less the substrate's, on the bare faces that join.", "standard_errors": "Rough allowances for tied endings, a field in a slab, charge in r²SCAN's bands or a semimetal's gap on the k-mesh. They aren't statistical, and leave out the method's own error."}, "search": ["the learned potential PET-MAD, with D3's dispersion, relaxed 96 placings of 6 pairs of endings, and has a work of separation of 1.55 J/m² for this one", "ScAl₃ ends, before relaxing and in one cell of its face, in ScAl, Al₂ at 1.4 Å, ScAl at 2.9 Å", "Ti₃Se₄ ends, before relaxing and in one cell of its face, in Ti, Se at 0.7 Å, Se at 1.5 Å, Ti at 2.2 Å"], "other_endings": ["in the same DFT with ScAl₃ ending in Al₂, ScAl at 1.4 Å, Al₂ at 2.9 Å, which ranks 0.20 J/m² behind: contact potential −0.43 eV and work of separation 1.46 J/m², with a bare work function of 4.09 eV for ScAl₃ and Se–Al nearest across (its joined cell's furthest atom, of Al, moved 0.32 Å)", "in the same DFT with Ti₃Se₄ ending in Se₂, TiSe at 0.4 Å, Ti₂ at 1.7 Å, TiSe₂ at 3.0 Å, which ranks 0.30 J/m² behind: contact potential +1.10 eV and work of separation 1.36 J/m², with a bare work function of 4.67 eV for Ti₃Se₄ and Se–Al nearest across (its joined cell's furthest atom, of Ti, moved 0.24 Å)", "another pair of endings ties with the first, in this ranking or in the potential's alone, so its values could have come first"], "bonding": "shortest distance across 2.54 Å (Se–Al, the film's atom first); contacts within 1.17 times their covalent radii and 0.7 Å of both atoms' shortest: Se–Al 1.4 per nm² at 2.54 Å, Ti–Al 9.9 per nm² at 2.56–3.02 Å, Se–Sc 7.1 per nm² at 2.70–2.87 Å, Ti–Sc 2.8 per nm² at 3.19–3.22 Å", "structure": {"cell_A": [[4.079, 5.769, 0.0], [-8.159, 5.769, 0.0], [0.0, 0.0, 40.32]], "symbols": "Al Al Sc Al Al Al Sc Al Al Al Sc Al Al Al Sc Al Al Al Sc Al Al Al Sc Al Al Al Sc Al Al Al Sc Al Al Al Sc Al Al Al Sc Al Al Al Sc Al Al Al Sc Al Se Se Se Ti Ti Ti Ti Se Se Se Ti Se Se Ti Se Se Se Ti Ti Ti Ti Se Se Se Ti Se Se Ti Se Se Se Ti Ti Ti Ti Se Se Se Ti Se Se Ti Se Se Se Ti Ti Ti Ti Se Se Se Ti Se Se Ti", "substrate_atoms": 48, "positions_from_the_learned_potential_A": [[-2.04, 7.14, 6.64], [-6.12, 4.39, 6.64], [-4.08, 8.65, 8.06], [-4.08, 5.77, 7.83], [-6.12, 4.34, 9.45], [-2.04, 7.2, 9.45], [-4.08, 5.77, 10.9], [-4.08, 8.65, 10.91], [-2.03, 7.18, 12.4], [-6.09, 4.34, 12.37], [-4.04, 8.67, 13.69], [-4.07, 5.78, 13.9], [-2.03, 10.05, 15.42], [-1.98, 7.15, 15.38], [-4.11, 5.71, 16.96], [-4.06, 8.64, 16.46], [-6.12, 7.14, 6.64], [2.04, 4.39, 6.64], [-0.0, 2.88, 8.06], [4.07, 5.77, 7.83], [2.04, 4.34, 9.45], [-6.12, 7.2, 9.45], [4.08, 5.77, 10.9], [-0.0, 2.88, 10.91], [-6.1, 7.21, 12.36], [2.02, 4.33, 12.34], [-0.03, 2.87, 13.74], [-8.13, 5.77, 13.73], [2.02, 4.29, 15.14], [-6.06, 7.21, 15.35], [3.94, 5.83, 16.49], [0.09, 2.88, 16.54], [2.04, 7.14, 6.64], [-2.04, 4.39, 6.64], [-0.0, 8.65, 8.06], [-0.0, 5.77, 7.83], [-2.04, 4.34, 9.45], [2.04, 7.2, 9.45], [-0.0, 5.77, 10.9], [-0.0, 8.65, 10.91], [2.02, 7.2, 12.36], [-2.05, 4.35, 12.4], [-4.09, 2.9, 13.78], [-0.03, 5.76, 13.85], [-2.04, 4.34, 15.43], [-2.1, 1.5, 15.23], [0.27, 5.71, 16.94], [-0.05, 8.6, 16.77], [-3.53, 6.13, 33.68], [-5.04, 9.36, 33.63], [0.21, 5.65, 33.28], [0.67, 3.17, 32.92], [-1.78, 7.05, 32.14], [-5.11, 7.25, 32.05], [0.7, 5.3, 30.77], [1.19, 2.79, 30.55], [-1.89, 4.97, 30.6], [-3.35, 8.16, 30.44], [-1.57, 6.91, 28.89], [0.45, 5.48, 28.19], [-3.39, 6.02, 27.35], [-1.37, 4.6, 26.66], [0.45, 3.3, 25.22], [-0.97, 6.48, 24.92], [-4.04, 8.63, 24.78], [-3.58, 6.14, 24.72], [2.18, 4.26, 23.62], [-1.04, 4.35, 23.41], [-3.48, 8.22, 22.37], [-2.99, 5.74, 22.26], [-6.08, 7.89, 22.13], [0.68, 5.31, 21.83], [2.43, 3.98, 20.4], [-3.73, 8.22, 19.8], [0.31, 3.47, 18.97], [-5.83, 7.81, 18.29], [-1.49, 9.01, 33.68], [-7.08, 6.48, 33.63], [-1.83, 2.76, 33.28], [2.71, 6.05, 32.92], [-3.82, 4.17, 32.14], [-3.07, 10.13, 32.05], [-1.34, 2.42, 30.77], [3.23, 5.67, 30.55], [0.15, 7.86, 30.6], [-5.39, 5.28, 30.44], [-3.61, 4.02, 28.89], [-1.59, 2.59, 28.19], [-1.35, 8.91, 27.35], [0.67, 7.48, 26.66], [2.49, 6.19, 25.22], [-3.01, 3.6, 24.92], [-6.08, 5.75, 24.78], [-1.54, 9.02, 24.72], [0.12, 1.36, 23.63], [1.01, 7.25, 23.42], [-5.48, 5.37, 22.33], [-0.97, 8.63, 22.24], [-3.99, 10.8, 22.07], [-1.34, 2.41, 21.82], [0.5, 1.21, 20.26], [-5.5, 5.59, 19.59], [2.77, 5.91, 18.82], [-3.25, 10.16, 18.52]], "relaxed_positions_A": [[-2.04, 7.14, 6.64], [-6.12, 4.39, 6.64], [-4.08, 8.65, 8.06], [-4.08, 5.77, 7.83], [-6.12, 4.34, 9.45], [-2.04, 7.2, 9.45], [-4.08, 5.77, 10.9], [-4.08, 8.65, 10.91], [-2.0, 7.19, 12.39], [-6.09, 4.33, 12.38], [-4.07, 8.64, 13.63], [-4.06, 5.78, 13.9], [-2.0, 10.06, 15.3], [-1.94, 7.2, 15.51], [-4.16, 5.73, 16.94], [-4.11, 8.59, 16.32], [-6.12, 7.14, 6.64], [2.04, 4.39, 6.64], [-0.0, 2.88, 8.06], [4.07, 5.77, 7.83], [2.04, 4.34, 9.45], [-6.12, 7.2, 9.45], [4.08, 5.77, 10.9], [-0.0, 2.88, 10.91], [-6.12, 7.19, 12.37], [2.02, 4.34, 12.37], [-0.01, 2.88, 13.74], [-8.13, 5.74, 13.86], [2.06, 4.25, 15.29], [-6.13, 7.17, 15.3], [4.11, 5.65, 16.94], [-0.06, 2.76, 16.56], [2.04, 7.14, 6.64], [-2.04, 4.39, 6.64], [-0.0, 8.65, 8.06], [-0.0, 5.77, 7.83], [-2.04, 4.34, 9.45], [2.04, 7.2, 9.45], [-0.0, 5.77, 10.9], [-0.0, 8.65, 10.91], [2.04, 7.19, 12.39], [-2.04, 4.35, 12.39], [-4.04, 2.87, 13.79], [0.01, 5.76, 13.89], [-2.0, 4.35, 15.39], [-2.02, 1.4, 15.29], [0.26, 5.7, 17.01], [0.24, 8.64, 16.77], [-3.69, 6.22, 33.59], [-5.2, 9.46, 33.53], [0.05, 5.74, 33.19], [0.5, 3.26, 32.82], [-1.94, 7.15, 32.05], [-5.27, 7.34, 31.96], [0.53, 5.4, 30.67], [1.03, 2.88, 30.46], [-2.06, 5.07, 30.51], [-3.51, 8.26, 30.35], [-1.73, 7.0, 28.8], [0.29, 5.57, 28.1], [-3.55, 6.12, 27.26], [-1.53, 4.69, 26.56], [0.29, 3.4, 25.13], [-1.14, 6.58, 24.83], [-4.2, 8.73, 24.69], [-3.74, 6.23, 24.63], [2.05, 4.34, 23.5], [-1.23, 4.47, 23.36], [-3.69, 8.36, 22.22], [-3.21, 5.85, 22.16], [-6.26, 7.98, 21.99], [0.5, 5.4, 21.79], [2.25, 4.14, 20.31], [-3.92, 8.34, 19.62], [0.11, 3.65, 18.94], [-5.99, 8.09, 18.07], [-1.65, 9.1, 33.59], [-7.24, 6.57, 33.53], [-1.99, 2.86, 33.19], [2.54, 6.14, 32.82], [-3.98, 4.26, 32.05], [-3.23, 10.22, 31.96], [-1.5, 2.51, 30.67], [3.07, 5.77, 30.46], [-0.02, 7.95, 30.51], [-5.55, 5.37, 30.35], [-3.77, 4.12, 28.8], [-1.75, 2.69, 28.1], [-1.51, 9.0, 27.26], [0.51, 7.58, 26.56], [2.33, 6.28, 25.13], [-3.17, 3.69, 24.83], [-6.24, 5.84, 24.69], [-1.7, 9.12, 24.63], [-0.03, 1.44, 23.53], [0.82, 7.36, 23.35], [-5.71, 5.47, 22.27], [-1.16, 8.75, 22.14], [-4.16, 10.92, 21.92], [-1.52, 2.52, 21.77], [0.25, 1.38, 20.15], [-6.09, 5.64, 18.96], [2.32, 6.27, 18.86], [-2.16, 9.0, 17.93]], "largest_force_eV_per_A": 0.063}, "notes_on_the_results": {"warnings": ["The joined cell has rearranged, moving an atom of Ti in Ti₃Se₄ by 2.0 Å, and another search could end elsewhere."]}, "run_times": ["structure search with the learned potential PET-MAD and D3 (104 atoms): 286 s on 16 vCPUs (Intel Xeon).", "r²SCAN+rVV10 relaxation of a slab in our DFT code, 7 runs (48 to 104 atoms): 30 to 191 s each on 16 vCPUs (AMD EPYC).", "r²SCAN+rVV10 single point of a slab in our DFT code, 7 runs (48 to 104 atoms): 33 to 263 s each on 16 vCPUs (AMD EPYC, Intel Xeon)."]}